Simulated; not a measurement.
{"formula": "Sr2Co2Ge2N", "space_group": "C2/m", "property": "relaxed structure and formation energy", "method": {"name": "r²SCAN", "program": "dft", "known_error": "On magnetic metals in our tests, it missed measured formation enthalpies by 0.08 eV per atom and volumes by 2% on average. Its competing phases and elements may have used one too. Put on one zero, their energies agreed within 0.13 meV per atom in nine of ten, but about one magnetic run in fifty ended in another state."}, "notes": ["A learned potential took the relaxation's first steps, and DFT finished it. No distortion of lower symmetry was looked for, except any that an order of spins or orbitals brings, so the crystal may be unstable against one.", "The hull is built from a list of measured and predicted phases of these elements, in the same method. Most of those were relaxed by a learned potential and then loosely by DFT, which in a few left the potential's cell as it was.", "In our tests the cohesive energies of 22 transition metals missed by 0.4 eV per atom on average, and a compound carries its elements' errors in proportion.", "The states at the Fermi level are averaged over about 0.1 eV.", "Our list of phases has no other structure of this formula, so none was compared.", "r²SCAN can give a metal moments that are too large, or that the real one lacks, and can choose the wrong order.", "r²SCAN puts the magnetic metals Cr, Fe and Co too low in energy beside many of their compounds, so this crystal's energy above the hull may be too high."], "caution": "Some of these results are doubtful; see the notes after them.", "values": {"formation_energy_eV_per_atom": -0.516, "energy_above_hull_meV_per_atom": 18, "cohesive_energy_eV_per_atom": 4.17, "band_gap_eV": 0.0, "states_at_fermi_level_per_eV_per_atom": 0.5, "unenhanced_sommerfeld_coefficient_mJ_per_K2_per_mol_of_atoms": 1.18, "density_g_per_cm3": 5.72, "volume_Å3_per_atom": 18.77, "magnetic_order": "antiferromagnetic", "kind_of_order_is_decided_in_this_method": true, "net_moment_μB_per_formula_unit": 0.0, "dimensions_of_bonding": 3, "is_polar": false, "nearest_neighbours_Å": {"Co–N": 1.77, "Co–Ge": 2.36, "Sr–N": 2.73}, "neighbours": {"Sr": "2 N at 2.73 Å (95° apart), 4 Co (2 at 3.12 and 2 at 3.38 Å) and 5 Ge (1 at 3.12, 2 at 3.24 and 2 at 3.32 Å) [1 more Ge at 3.66 Å]", "Co": "1 N at 1.77 Å, 3 Ge (1 at 2.36 and 2 at 2.39 Å), 2 Co at 3.08 Å and 4 Sr (2 at 3.12 and 2 at 3.38 Å)", "Ge": "3 Co (1 at 2.36 and 2 at 2.39 Å) and 5 Sr (1 at 3.12, 2 at 3.24 and 2 at 3.32 Å) [1 more Sr at 3.66 Å]", "N": "2 Co at 1.77 Å (180° apart) and 4 Sr at 2.73 Å [NCo₂Sr₄ octahedron, angles 85 to 95°]"}, "shortest_distances_of_other_pairs_Å": {"Ge–Ge": 3.55, "Sr–Sr": 3.69}, "lowest_mixture_of_other_formulas": [{"formula": "Sr3Ge2N2", "space_group": "P2_1/m", "share_of_atoms": 0.5, "formation_energy_eV_per_atom": -0.81, "structure_is_from": "the Materials Project"}, {"formula": "SrCo2Ge2", "space_group": "I4/mmm", "share_of_atoms": 0.357, "formation_energy_eV_per_atom": -0.362, "structure_is_from": "the Materials Project"}, {"formula": "Co", "share_of_atoms": 0.143}], "energy_above_that_mixture_meV_per_atom": 18}, "structure": {"cell": {"a": 11.904, "b": 4.019, "c": 7.208, "beta": 130.35}, "sites": [["Sr", "4i", 0.4448, 0, 0.1874], ["Co", "4i", 0.1791, 0, 0.2891], ["Ge", "4i", 0.1865, 0, 0.6249], ["N", "2a", 0, 0, 0]], "relaxed_in": "r²SCAN", "before_relaxation": {"source": "a calculated one from the Alexandria database", "space_group": "C2/m", "cell": {"a": 11.591, "b": 4.079, "c": 7.252, "beta": 127.9}, "sites": [["Sr", "4i", 0.4452, 0, 0.193], ["Co", "4i", 0.1767, 0, 0.2567], ["Ge", "4i", 0.1939, 0, 0.6103], ["N", "2a", 0, 0, 0]]}}, "notes_on_the_results": {"notes": ["The formation energy is relative to fcc Sr (ferromagnetic in r²SCAN, unlike the real metal; the moments lower it by about 8 meV per atom), ferromagnetic fcc Co (lower in r²SCAN than its usual form), diamond Ge and N₂ molecules.", "The relaxed crystal is itself among the listed phases, one from Alexandria.", "In its magnetic order, a distortion strains the crystal by up to 0.6% and shifts atoms by up to 0.03 Å, which is averaged out in the structure that is given."]}, "run_times": {"relaxation_and_ground_state": ["The learned potential PET-OMat, first guess at the structure, which DFT may not use (7 atoms): 8 s on 4 vCPUs (Intel Xeon).", "r²SCAN single point, 2 runs (7 atoms): 12 s (72 k-points, spin-polarised) and 17 s (360 k-points, light settings) on 4 vCPUs (AMD EPYC).", "r²SCAN single point, 24 runs (spin-polarised): from 9 s (7 atoms, 480 k-points, light settings) to 52 s (28 atoms, 120 k-points, light settings) on 16 vCPUs (AMD EPYC), summing to 7.7 min.", "r²SCAN relaxation, 3 runs (spin-polarised): from 17 s (7 atoms, 288 k-points, 6 steps) to 64 s (14 atoms, 144 k-points, 9 steps) on 16 vCPUs (AMD EPYC), summing to 2.2 min.", "r²SCAN single point with band energies (14 atoms, 384 k-points, bands at 466 k-points, spin-polarised): 2.0 min on 16 vCPUs (AMD EPYC).", "Together these used 3.2 vCPU-hours."]}}